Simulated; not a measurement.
{"formula": "Cs2CdPH", "space_group": "P2_1/m", "property": "electric field gradients and quadrupole couplings", "method": {"name": "r²SCAN+rVV10", "program": "dft", "known_error": "In our tests on 74 crystals, 83 quadrupole couplings of various elements lay typically 10% from the measured ones, and within 25% four times in five, though small ones can be far off."}, "notes": ["The gradients are for atoms at rest. Vzz is the tensor's principal value of largest size. A coupling is the size of eQVzz/h, for the isotope's tabulated quadrupole moment Q (Stone, IAEA, INDC(NDS)-0833, 2021). A site's number counts its element's sites in the structure's order.", "Our tests had no ²H.", "The remaining notes are on the crystal's structure and ground state.", "The gap in r²SCAN+rVV10 is typically 20 to 30% too narrow, by our tests."], "caution": "Some of these results are doubtful; see the notes after them.", "values": {"sites": {"Cs1": {"Vzz_1e21_V_per_m2": 4.33, "asymmetry": 0.74, "Vzz_axis": "along b", "isotope": "133Cs", "quadrupole_coupling_size_MHz": 0.359, "highest_NQR_line_MHz": 0.072}, "Cs2": {"Vzz_1e21_V_per_m2": -5.24, "asymmetry": 0.85, "Vzz_axis": "at 79° to the line to its nearest atom, an H", "isotope": "133Cs", "quadrupole_coupling_size_MHz": 0.434, "highest_NQR_line_MHz": 0.086}, "Cd": {"Vzz_1e21_V_per_m2": 29.3, "asymmetry": 0.3}, "P": {"Vzz_1e21_V_per_m2": 3.41, "asymmetry": 0.78}, "H": {"Vzz_1e21_V_per_m2": 0.43, "asymmetry": 0.11, "isotope": "2H", "quadrupole_coupling_size_MHz": 0.03, "highest_NQR_line_MHz": 0.023}}}, "structure": {"cell": {"a": 7.664, "b": 4.372, "c": 10.094, "beta": 109.47}, "sites": [["Cs", "2e", 0.1685, 0.25, 0.4034], ["Cs", "2e", 0.2168, 0.25, 0.9465], ["Cd", "2e", 0.5347, 0.25, 0.7448], ["P", "2e", 0.6374, 0.25, 0.289], ["H", "2e", 0.7953, 0.25, 0.8182]], "relaxed_in": "r²SCAN+rVV10", "starting_structure": "a calculated one from the Alexandria database"}, "ground_state": {"method": "r²SCAN+rVV10", "program": "dft", "energy_above_hull_meV_per_atom": 32, "magnetic_order": "none"}, "notes_on_the_results": {"notes": ["Where the asymmetry is near 1, Vzz's sign and axis say little."]}, "run_times": {"this_property": ["r²SCAN+rVV10 single point with electric field gradients (10 atoms, 120 k-points): 11 s on 16 vCPUs (Intel Xeon)."]}}